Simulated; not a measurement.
{"formula": "Mo3SCl7", "space_group": "P3m1", "property": "Bader charges", "method": {"name": "r²SCAN+U+rVV10 (U = 2.7 eV on Mo), with Bader's analysis of the density", "program": "our DFT code", "known_error": "In our tests on over 100 crystals, our DFT code's and VASP's mean charges of an element differed by 0.01 e in the median, and by about 0.3 e at most, in perchlorates, where our DFT code's match a calculation with all the electrons."}, "notes": ["A Bader charge is not an oxidation state: in a salt it's usually smaller, and in an alloy it also counts how the atoms share the space.", "Our own script averages the atoms' charges, and gives any maximum of the density on a bond between two like atoms of a non-metal or metalloid to those atoms.", "The remaining notes are on the crystal's structure and ground state.", "r²SCAN+U+rVV10 can choose the wrong magnetic order, or give one to a crystal that really has none."], "caution": "The crystal's structure or ground state is in some doubt; see the notes after the results.", "structure": {"cell": {"a": 7.195, "c": 5.824}, "sites": [["Mo", "3d", 0.1625, 0.8375, 0], ["S", "1a", 0, 0, 0.2379], ["Cl", "1b", "1/3", "2/3", 0.7462], ["Cl", "3d", 0.4958, 0.5042, 0.2333], ["Cl", "3d", 0.8372, 0.1628, 0.7557]], "relaxed_in": "r²SCAN+U+rVV10 (U = 2.7 eV on Mo)", "starting_structure": "a calculated one, made by putting other elements into a structure from the Materials Project or the Crystallography Open Database and relaxing it with the learned potential PET-OMat"}, "values": {"mean_charges_e": {"Mo": 1.66, "S": -0.82, "Cl": -0.59}, "mean_basin_volumes_Å3": {"Mo": 14.2, "S": 26.2, "Cl": 27.4}}, "ground_state": {"method": "r²SCAN+U+rVV10", "program": "our DFT code", "energy_above_hull_meV_per_atom": 18, "magnetic_order": "ferrimagnetic", "kind_of_order_is_decided_in_this_method": false}, "notes_on_the_results": {"notes": ["The remaining notes are on the crystal's structure and ground state.", "The crystal's relaxation moved far from the starting structure.", "The magnetic order is undecided, since most of the net moment is that of Mo spins, alone or in chains or layers, on which the other spins' couplings largely cancel, and no order was obtained that differs only in that these alternate.", "In its magnetic order, a distortion strains the crystal by up to 1.5% and shifts atoms by up to 0.04 Å, which is averaged out in the structure that is given.", "A U works against bonds between atoms of Mo or W, and favours moments in their place. In this crystal, atoms of Mo or W have moments, and their polyhedra share edges or faces. Not all such neighbours really bond. But if these do, their moments, their couplings and the gap may be false, and a form with shorter bonds may be more stable.", "The gap in r²SCAN+U+rVV10 may be too narrow, but a U on Mo or W can also open a gap in a crystal that is really a metal."]}, "run_times": {"this_property": ["Our DFT code, r²SCAN+U+rVV10 single point with Bader charges (11 atoms, 160 k-points, spin-polarised): 23 s on 16 vCPUs (AMD EPYC)."]}}